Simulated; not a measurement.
{"series": "Core levels of the products of the adsorption of compounds of Zr on Si(100)-(2×1), with one F on each dimer atom", "what_changes": "the ligands", "about": "These values are gathered from the members' own records, and the series may have further members that aren't given here. A pair of members is compared in the methods that have both. The methods disagree on it if two put it in opposite orders, each by more than any stated margin, and it's otherwise too close to tell if one is within that margin. Signs are counted likewise. A percentage is null where the mean size is within the margin. Agreement between methods doesn't show that they're right.", "quantities": [{"quantity": "Zr 3d5/2 binding energy from the clean face's vacuum level, in eV", "methods_and_checks": ["Plane-wave PAW DFT in VASP 6.6.1, as the difference of total energies with and without a core hole, corrected on a surface for the hole's periodic images. Each functional takes the same structure, which r²SCAN+rVV10 in our DFT code relaxed, mostly from a learned potential's proposal. Each element's binding energies are tied to one measured line, so the functionals' agreement on their size shows little, and it's their changes between members that test them. The runs have a frozen core, and on our test molecules r²SCAN's 2p shifts of Al, Si, P and S were on average 6 to 7% larger than all-electron PySCF's, by up to 0.6 eV, and some metals' were off by as large a share or more. A small shift whose initial- and final-state parts nearly cancel can be off by a larger one. A member with unlike atoms of an element gives the sort that its note names. Unless the quantity names an element, that atom can be of another element from one member to the next, as the one that binds comes first. Outside metals each face has its own zero, its vacuum level, so a change of binding energy between faces includes that of their potentials, and spectra wouldn't show it as it stands. Members can differ in their site and coverage, and their own records have the known errors."], "members": [{"member": "ZrCl4", "note": "3d5/2 of Zr in Cl3Zr, bonded to 3 Cl, and to 3 F of the surface; its own record has a doubt; its sort is unchecked against measurements. Its energy was slow to settle, probably as electrons drifted into a level that the hole pulls down, so every functional's value may include some or all of that transfer.", "HSE06": 188.52, "PBEsol": 188.03}, {"member": "Zr(NMe2)4", "note": "3d5/2 of Zr in C8H24N4Zr, bonded to 4 N, and to 2 F of the surface; its sort is unchecked against measurements", "r²SCAN": 186.72, "HSE06": 186.75, "PBEsol": 186.37}, {"member": "ZrCp(NMe2)3", "note": "3d5/2 of Zr in C9H17N2Zr, bonded to 2 N and 5 C, and to 2 F of the surface; its sort is unchecked against measurements", "r²SCAN": 186.44, "HSE06": 186.38, "PBEsol": 186.14}]}, {"quantity": "shift of the named atom's line from the free molecule's, in eV", "methods_and_checks": ["Plane-wave PAW DFT in VASP 6.6.1, as the difference of total energies with and without a core hole, corrected on a surface for the hole's periodic images. Each functional takes the same structure, which r²SCAN+rVV10 in our DFT code relaxed, mostly from a learned potential's proposal. Each element's binding energies are tied to one measured line, so the functionals' agreement on their size shows little, and it's their changes between members that test them. The runs have a frozen core, and on our test molecules r²SCAN's 2p shifts of Al, Si, P and S were on average 6 to 7% larger than all-electron PySCF's, by up to 0.6 eV, and some metals' were off by as large a share or more. A small shift whose initial- and final-state parts nearly cancel can be off by a larger one. A member with unlike atoms of an element gives the sort that its note names. Unless the quantity names an element, that atom can be of another element from one member to the next, as the one that binds comes first. Outside metals each face has its own zero, its vacuum level, so a change of binding energy between faces includes that of their potentials, and spectra wouldn't show it as it stands. Members can differ in their site and coverage, and their own records have the known errors."], "members": [{"member": "ZrCl4", "note": "3d5/2 of Zr in Cl3Zr, bonded to 3 Cl, and to 3 F of the surface; counted from free ZrCl4's Zr bonded to 4 Cl; its own record has a doubt; its sort is unchecked against measurements. Its energy was slow to settle, probably as electrons drifted into a level that the hole pulls down, so every functional's value may include some or all of that transfer.", "HSE06": -0.83, "PBEsol": -0.92}, {"member": "Zr(NMe2)4", "note": "3d5/2 of Zr in C8H24N4Zr, bonded to 4 N, and to 2 F of the surface; counted from free Zr(NMe2)4's Zr bonded to 4 N; its sort is unchecked against measurements", "r²SCAN": 1.5, "HSE06": 1.53, "PBEsol": 1.44}, {"member": "ZrCp(NMe2)3", "note": "3d5/2 of Zr in C9H17N2Zr, bonded to 2 N and 5 C, and to 2 F of the surface; counted from free ZrCp(NMe2)3's Zr bonded to 3 N and 5 C; its sort is unchecked against measurements", "r²SCAN": 0.98, "HSE06": 0.98, "PBEsol": 0.95}]}, {"quantity": "shift from the substrate's own line, of a surface atom that the species has changed, in eV", "methods_and_checks": ["Plane-wave PAW DFT in VASP 6.6.1, as the difference of total energies with and without a core hole, corrected on a surface for the hole's periodic images. Each functional takes the same structure, which r²SCAN+rVV10 in our DFT code relaxed, mostly from a learned potential's proposal. Each element's binding energies are tied to one measured line, so the functionals' agreement on their size shows little, and it's their changes between members that test them. The runs have a frozen core, and on our test molecules r²SCAN's 2p shifts of Al, Si, P and S were on average 6 to 7% larger than all-electron PySCF's, by up to 0.6 eV, and some metals' were off by as large a share or more. A small shift whose initial- and final-state parts nearly cancel can be off by a larger one. A member with unlike atoms of an element gives the sort that its note names. Unless the quantity names an element, that atom can be of another element from one member to the next, as the one that binds comes first. Outside metals each face has its own zero, its vacuum level, so a change of binding energy between faces includes that of their potentials, and spectra wouldn't show it as it stands. Members can differ in their site and coverage, and their own records have the known errors."], "members": [{"member": "ZrCl4", "note": "2p3/2 of surface Si bonded to 3 Si, and to Cl of the species; its sort is unchecked against measurements", "r²SCAN": 0.83, "HSE06": 0.83, "PBEsol": 0.74}, {"member": "Zr(NMe2)4", "note": "2p3/2 of surface Si bonded to 3 Si, and to N of the species; its sort is unchecked against measurements", "r²SCAN": 0.56, "HSE06": 0.57, "PBEsol": 0.49}, {"member": "ZrCp(NMe2)3", "note": "2p3/2 of surface Si bonded to 3 Si, and to N of the species; its own record has a doubt; its sort is unchecked against measurements. Its energy was slow to settle, probably as electrons drifted into a level that the hole pulls down, so every functional's value may include some or all of that transfer.", "HSE06": 0.51, "PBEsol": 0.43}]}, {"quantity": "N 1s binding energy from the clean face's vacuum level, in eV", "methods_and_checks": ["Plane-wave PAW DFT in VASP 6.6.1, as the difference of total energies with and without a core hole, corrected on a surface for the hole's periodic images. Each functional takes the same structure, which r²SCAN+rVV10 in our DFT code relaxed, mostly from a learned potential's proposal. Each element's binding energies are tied to one measured line, so the functionals' agreement on their size shows little, and it's their changes between members that test them. The runs have a frozen core, and on our test molecules r²SCAN's 2p shifts of Al, Si, P and S were on average 6 to 7% larger than all-electron PySCF's, by up to 0.6 eV, and some metals' were off by as large a share or more. A small shift whose initial- and final-state parts nearly cancel can be off by a larger one. A member with unlike atoms of an element gives the sort that its note names. Unless the quantity names an element, that atom can be of another element from one member to the next, as the one that binds comes first. Outside metals each face has its own zero, its vacuum level, so a change of binding energy between faces includes that of their potentials, and spectra wouldn't show it as it stands. Members can differ in their site and coverage, and their own records have the known errors."], "members": [{"member": "Zr(NMe2)4", "note": "1s of N in C8H24N4Zr, bonded to 2 C and Zr, and to Si of the surface; its sort is unchecked against measurements", "r²SCAN": 404.45, "HSE06": 404.54, "PBEsol": 404.53}, {"member": "ZrCp(NMe2)3", "note": "1s of N in C2H6N, bonded to 2 C, and to Si of the surface; its sort is unchecked against measurements", "r²SCAN": 404.0, "HSE06": 404.06, "PBEsol": 404.11}], "agreement": {"margin": 0.1, "all methods": {"on_each_member's_sign": {"agree": 2, "disagree": 0}, "on_each_pair's_order": {"agree": 1, "disagree": 0}}, "HSE06 against r²SCAN": {"on_each_member's_sign": {"agree": 2, "disagree": 0}, "on_each_pair's_order": {"agree": 1, "disagree": 0}, "mean_difference": 0.075, "mean_absolute_difference_as_percent_of_the_mean_size": 0.0, "mean_absolute_difference_in_changes_between_members_as_percent_of_their_mean_size": 6.7}, "PBEsol against r²SCAN": {"on_each_member's_sign": {"agree": 2, "disagree": 0}, "on_each_pair's_order": {"agree": 1, "disagree": 0}, "mean_difference": 0.095, "mean_absolute_difference_as_percent_of_the_mean_size": 0.0, "mean_absolute_difference_in_changes_between_members_as_percent_of_their_mean_size": 6.7}}}, {"quantity": "C 1s binding energy from the clean face's vacuum level, in eV", "methods_and_checks": ["Plane-wave PAW DFT in VASP 6.6.1, as the difference of total energies with and without a core hole, corrected on a surface for the hole's periodic images. Each functional takes the same structure, which r²SCAN+rVV10 in our DFT code relaxed, mostly from a learned potential's proposal. Each element's binding energies are tied to one measured line, so the functionals' agreement on their size shows little, and it's their changes between members that test them. The runs have a frozen core, and on our test molecules r²SCAN's 2p shifts of Al, Si, P and S were on average 6 to 7% larger than all-electron PySCF's, by up to 0.6 eV, and some metals' were off by as large a share or more. A small shift whose initial- and final-state parts nearly cancel can be off by a larger one. A member with unlike atoms of an element gives the sort that its note names. Unless the quantity names an element, that atom can be of another element from one member to the next, as the one that binds comes first. Outside metals each face has its own zero, its vacuum level, so a change of binding energy between faces includes that of their potentials, and spectra wouldn't show it as it stands. Members can differ in their site and coverage, and their own records have the known errors."], "members": [{"member": "Zr(NMe2)4", "note": "1s of C in C8H24N4Zr, bonded to 3 H and N; its sort is unchecked against measurements", "r²SCAN": 291.01, "HSE06": 291.03, "PBEsol": 290.94}, {"member": "ZrCp(NMe2)3", "note": "1s of C in C2H6N, bonded to 3 H and N; its sort is unchecked against measurements", "r²SCAN": 291.02, "HSE06": 291.03, "PBEsol": 290.95}], "agreement": {"margin": 0.1, "all methods": {"on_each_member's_sign": {"agree": 2, "disagree": 0}, "on_each_pair's_order": {"agree": 0, "disagree": 0, "too_close_to_tell": 1}}, "HSE06 against r²SCAN": {"on_each_member's_sign": {"agree": 2, "disagree": 0}, "on_each_pair's_order": {"agree": 0, "disagree": 0, "too_close_to_tell": 1}, "mean_difference": 0.015, "mean_absolute_difference_as_percent_of_the_mean_size": 0.0, "mean_absolute_difference_in_changes_between_members_as_percent_of_their_mean_size": null}, "PBEsol against r²SCAN": {"on_each_member's_sign": {"agree": 2, "disagree": 0}, "on_each_pair's_order": {"agree": 0, "disagree": 0, "too_close_to_tell": 1}, "mean_difference": -0.07, "mean_absolute_difference_as_percent_of_the_mean_size": 0.0, "mean_absolute_difference_in_changes_between_members_as_percent_of_their_mean_size": null}}}]}